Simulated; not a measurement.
{"what": "Modifying a surface, as before an etch: added N, on bare Al(110)", "coverage": "1 N atom in the cell, which is 1.1 per nm², or 1/8 for each (1×1) cell of the unreconstructed face", "series": "The coverage changes, through 1, 2, 4, 6, 8, 12 and 16 in the cell.", "method": "Plane-wave PAW DFT in our DFT code, with a smooth cutoff centred on 570 eV, a shifted 3×4 mesh, a dipole correction, and Gaussian smearing of 0.2 eV, extrapolated to zero. Slabs and gases were relaxed in r²SCAN+rVV10. RPBE and rev-vdW-DF2 are single points on the r²SCAN+rVV10 structures and lattice, and of those only rev-vdW-DF2 has dispersion. The cell keeps the untreated lattice, so a modified layer can be strained. Energies have no zero-point, thermal or spin–orbit terms, and none is a barrier. Each slab's energy had a search for lower electronic states, spin-polarised ones included. Each gas is the lowest of a few shapes, in each functional's own lowest spin, which needn't be the measured ground state.", "starting_surface": "Al₆₄, over 90.0 Å². The slab was cut from the bulk crystal, with 8 atomic layers. The lowest 3 are held at the bulk's places.", "search": "Basin hopping with short anneals, on the learned potentials PET-MAD-XS and PET-MAD-S (1.6), which have no spin, tried 5,446 structures, with the added atoms on the surface, in its bonds and beneath it. The lowest structures with other added elements were also tried here, first on a learned potential. The surface's own atoms could move, but none was added or lost. A structure didn't count if a molecule had come off, if two like added atoms had bonded, if one lay among the held atoms, or if it stood over 6 Å above the starting top. DFT calculated 10 of them and relaxed 3, with PET-MAD-S choosing the optimiser's steps. DFT ranked them without spin, apart from the few that had a search for lower states. The lowest in this cell needn't be the real surface's form, nor one that it can reach.", "known_errors": "This kind's check against measurements passed for structures, and missed for energies and levels. In r²SCAN+rVV10, 25 bond lengths of adatoms on metals, Si and Ge were off by a mean 1.3% (0.03 Å), and the commonest site was right in all 30 layers, though for I on Ni(100) the lowest structure was a rebuilt one, and not the measured overlayer. It overbound H, O, Cl and I on metals by a mean 12% of the bond to the free atom (0.41 eV in 14 cases, against a mark of 8%), and by 28% in the four with a halogen. On those 14, rev-vdW-DF2 erred by 12% and RPBE by 5%. They take the lowest calculated coverage, which can be below the measured one. In r²SCAN+rVV10, eight changes of a work function, ionisation energy or electron affinity were off by a mean 38% (0.51 eV, against a mark of 25%), and 11 of 12 measured signs were right. The largest error was 87% (2.6 eV), for O on diamond, where the search found a rebuilt layer that the real surface needn't have. Against nine measured enthalpies of reactions among main-group gases, the bare electronic energies were off by a mean 2% (0.16 eV) in r²SCAN+rVV10, 8% in RPBE, 5% in rev-vdW-DF2 and 2% in HSE06. Against four of tungsten's fluorides, which also lack spin–orbit coupling, r²SCAN+rVV10 overbound by a mean 7% (0.9 eV). Removal energies haven't been checked against measurements, and aren't etch rates. They can jump by several eV between coverages, with how well the hole heals. Of about 1,600 whose remaining atoms another calculation also reached, a fifth were over 10% lower with the rest in its lowest known form. RPBE's removal energies can be far below the others'. In one test each on Si, TiN and HfO₂, relaxing the slabs in RPBE at its own volume raised them by 1, 5 and 19% (up to 0.65 eV), which closed under a fifth of that difference. A second search, twice as hard and from another seed, ended over 0.05 eV a cell above or below the first in 3 of 78 plain overlayers, and in 33 of 76 rebuilt layers. Those 33 differed by a median 3% of the mean reaction energy (0.04 eV), and four by over 10%. On the same structures and one k-point, VASP differed from our DFT code by a mean 0.7% in both 173 reaction energies (0.01 eV) and 100 removal energies (0.03 eV).", "lowest_structure_in_r²SCAN+rVV10": "The added atoms lie on the surface, and break none of its back bonds.", "reaction_energies_eV (negative is downhill)": [{"reaction": "1/2 N₂(g) → N(surface)", "mean_from_the_starting_surface": {"r²SCAN+rVV10": -1.38, "RPBE": -0.7, "rev-vdW-DF2": -1.25}, "methods_on_its_sign": "they agree"}, {"reaction": "N(g) → N(surface)", "mean_from_the_starting_surface": {"r²SCAN+rVV10": -6.17, "RPBE": -5.75, "rev-vdW-DF2": -6.41}, "methods_on_its_sign": "they agree"}, {"reaction": "NH₃(g) → N(surface) + 3/2 H₂(g)", "mean_from_the_starting_surface": {"r²SCAN+rVV10": -0.38, "RPBE": 0.11, "rev-vdW-DF2": -0.41}, "methods_on_its_sign": "they disagree, though the two with dispersion agree"}], "taking_off_an_atom": {"about": "The energy to take one atom of the surface into the gas, alone or with ligands from within 5 Å. PET-MAD-S ranked up to 12 unlike atoms that have enough within that reach, mostly with only their own and the nearest others, and DFT relaxed what the easiest of those left behind. That had no further search, so each value is an upper bound on its reaction's energy in this cell. A lone atom was taken from a modified site. Bonds and moves are net changes, since a like atom can drop into the hole. Only these products were tried.", "from_this_surface": [{"leaves_as": "Al(g)", "its_unpaired_electrons_in_r²SCAN+rVV10": 1, "energy_eV": {"r²SCAN+rVV10": 3.74, "RPBE": 3.15, "rev-vdW-DF2": 3.23}, "methods_on_the_sign": "they agree", "bonds_cut": {"Al–Al": 7, "Al–N": 1}, "net_bonds_gained_by_the_rest": {"Al–N": 1}, "atoms_tried": 2, "largest_move_of_the_rest_Å": 1.13}], "from_the_starting_surface": [{"leaves_as": "Al(g)", "its_unpaired_electrons_in_r²SCAN+rVV10": 1, "energy_eV": {"r²SCAN+rVV10": 3.92, "RPBE": 3.27, "rev-vdW-DF2": 3.48}, "methods_on_the_sign": "they agree", "bonds_cut": {"Al–Al": 7}, "atoms_tried": 3, "largest_move_of_the_rest_Å": 0.09}]}, "the_modified_layer": {"about": "All in r²SCAN+rVV10, as means over each group. For the surface's own atoms, two numbers are the values before and after the modification. Bonds are judged by distance. A back bond joins two of the starting surface's atoms, other than H and terminal groups, and counts as broken once it's 25% longer or another atom has gone into it. ICOHP (more negative for a stronger covalent bond, and not a bond energy) and the bond order ICOBI come from our DFT code's own, still provisional projection, and compare only between bonds of the same elements. Bader's charges are left out where their basins are in doubt. Löwdin's depend on the projection, and show only trends.", "added_atoms": [{"atoms": "1 N, bonded to 4 Al", "height_over_those_Å": 0.41, "Bader_charge_e": -2.62, "Löwdin_charge_e": -0.98, "N–Al": {"length_Å": 1.908, "ICOHP_eV": -4.87, "ICOBI": 0.56}}], "lowest_and_highest_added_atom_over_the_starting_top_Å": [-0.26, -0.26], "mean_distance_to_the_nearest_like_added_atom_Å": {"N": 7.98}, "the_surface's_atoms": [{"atoms": "4 Al, bonded to 1 N of the added atoms", "rise_Å": 0.0, "Bader_charge_e": [0.0, 0.69], "change_of_Löwdin_charge_e": 0.29, "back_bonds_an_atom": {"before": 9.0, "kept": 9.0}, "kept_back_bonds": {"to": "Al", "length_Å": [2.806, 2.85], "ICOHP_eV": [-1.96, -1.63], "ICOBI": [0.306, 0.238]}}], "broken_back_bonds_in_the_cell": 0}, "levels_eV": {"work_function_before_and_after": {"r²SCAN+rVV10": [4.18, 4.16], "RPBE": [4.03, 3.99], "rev-vdW-DF2": [4.26, 4.22]}, "its_change": {"r²SCAN+rVV10": -0.02, "RPBE": -0.04, "rev-vdW-DF2": -0.04}}, "other_structures": {"others_that_r²SCAN+rVV10_relaxed_to_within_0.01_to_0.2_eV_a_cell": 1, "some_with_other_sites_or_bonds (which needn't be the next lowest)": [{"r²SCAN+rVV10_energy_above_this_one_eV_a_cell": 0.05, "added_atoms": "1 N bonded to 4 Al, with at least one of those over 0.6 Å above it. Broken bonds of the surface's own: 2."}]}, "structure": {"about": "Relaxed in r²SCAN+rVV10, in Cartesian Å, and without its 40 deepest atoms.", "cell": [[11.281, 0.0, 0.0], [0.0, 7.977, 0.0], [0.0, 0.0, 29.0]], "added": ["N 11.28 5.98 11.56"], "others": ["Al 11.28 4.09 11.87", "Al 0.00 7.87 11.87", "Al 8.42 0.08 11.85", "Al 8.42 3.91 11.85", "Al 2.86 3.91 11.85", "Al 2.86 0.08 11.85", "Al 5.64 0.03 11.81", "Al 5.64 3.96 11.81", "Al 7.04 5.98 10.53", "Al 4.24 5.98 10.53", "Al 9.91 1.99 10.52", "Al 1.37 1.99 10.52", "Al 4.22 1.99 10.45", "Al 7.06 1.99 10.45", "Al 9.75 5.98 10.43", "Al 1.53 5.98 10.43", "Al 8.48 3.97 9.04", "Al 8.48 0.02 9.04", "Al 2.80 3.97 9.04", "Al 2.80 0.02 9.04", "Al 5.64 4.00 9.03", "Al 5.64 7.96 9.03", "Al 0.00 0.06 8.98", "Al 11.28 3.92 8.98"]}, "run_times": ["r²SCAN+rVV10 relaxation of the starting surface in our DFT code, with other functionals' single points (64 atoms): 290 s on 16 vCPUs (AMD EPYC).", "r²SCAN+rVV10 relaxations of a gas in our DFT code, with other functionals' single points, 5 runs (1 to 4 atoms): 29 to 1,029 s each on 8 vCPUs (AMD EPYC, Intel Xeon).", "relaxations with the treatment undone, on the learned potential PET-MAD-S (1.6): 38 s on 32 vCPUs (Intel Xeon).", "r²SCAN+rVV10 relaxations of the surfaces that products leave behind, in our DFT code, with other functionals' single points, 2 runs (63 to 64 atoms): 536 to 539 s each on 32 vCPUs (AMD EPYC, AMD EPYC 9755).", "basin hopping on the learned potentials PET-MAD-XS and PET-MAD-S (1.6), 2 runs (65 atoms): 550 to 653 s each on 16 vCPUs (AMD EPYC, Intel Xeon).", "r²SCAN+rVV10 relaxations of a coverage's candidates in our DFT code, with other functionals' single points (65 atoms): 416 s on 32 vCPUs (AMD EPYC).", "relaxations with a learned potential, and not DFT (65 atoms): 1 s on one shared H100."]}